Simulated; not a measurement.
{"formula": "Cs2KMnCl6", "space_group": "I4/mmm", "property": "band gap", "method": {"name": "HSE06, without phonons or spin–orbit coupling", "program": "dft", "known_error": "In our tests on 44 magnetic insulators of 3d metals, HSE06 missed the measured gap, mostly an edge of absorption, by 0.7 eV on average, and was usually too wide."}, "notes": ["The least direct gap is taken within one spin.", "HSE06 can hold up moments and open a false gap in a compound that is really a metal, as many with one d electron or a mixed valence are.", "Coordinates of k are in the reciprocal axes of the conventional cell.", "The remaining notes are on the crystal's structure and ground state.", "r²SCAN+U+rVV10 can choose the wrong magnetic order, or give one to a crystal that really has none."], "caution": "The crystal's structure or ground state is in some doubt; see the notes after the results.", "structure": {"cell": {"a": 7.406, "c": 10.983}, "sites": [["Cs", "4d", 0, 0.5, 0.25], ["K", "2a", 0, 0, 0], ["Mn", "2b", 0, 0, 0.5], ["Cl", "4e", 0, 0, 0.2661], ["Cl", "8h", 0.2795, 0.2795, 0]], "relaxed_in": "r²SCAN+U+rVV10 (U = 1.7 eV on Mn)", "starting_structure": "a calculated one from the Open Quantum Materials Database"}, "values": {"band_gap_eV": 1.67, "gap_type": "indirect", "valence_top_at": "zone-boundary point k = (0.5, 0, 0.5)", "conduction_bottom_at": "zone-boundary point k = (0.5, 0.5, 0.5)", "least_direct_gap_eV": 1.71, "least_direct_gap_at": "zone-boundary point k = (0.5, 0.5, 0.5)", "sizes_of_the_largest_moments_within_atomic_spheres_μB": {"Mn": 3.72}}, "ground_state": {"method": "r²SCAN+U+rVV10", "program": "dft", "energy_above_hull_meV_per_atom": 13, "band_gap_eV": 0.54, "magnetic_order": "ferromagnetic", "kind_of_order_is_decided_in_this_method": false}, "notes_on_the_results": {"notes": ["Both edges belong to the majority spin.", "The remaining notes are on the crystal's structure and ground state.", "The magnetic order is undecided, since the lowest states are too close to rank with confidence. The spins lie 7.4 Å or more apart and hardly couple, so they would be paramagnetic at all but the lowest temperatures.", "The gap depends on the order: in r²SCAN+U+rVV10 and on the same k-points, another state, with opposed spins and no net moment, has a gap that is 0.11 eV wider."]}, "run_times": {"this_property": ["HSE06 single point with band energies (10 atoms, 3×3×3 k-mesh, bands at 4 k-points, spin-polarised): 18 s on 16 vCPUs (AMD EPYC)."]}}